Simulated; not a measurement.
{"material": "amorphous Hf₇₁Al₂₉ oxynitride with 49% N", "family": "amorphous high-κ oxides", "design": {"base": "Hf", "second": "Al", "second_percent": 29, "third": null, "third_percent": 0, "fourth": null, "fourth_percent": 0, "nitrogen": 49}, "nominal_atomic_percent": {"Al": 11.65, "Hf": 28.51, "N": 29.32, "O": 30.52}, "method": "The learned potential PET-MAD-S 1.6 cooled 6 melts of about 102 atoms (starting temperature 4300 to 4500 K) at 95 to 290 K/ps, with its pressure corrected to DFT's, to 45% of their starting temperature, and then to 300 K in a few ps. r²SCAN+rVV10 then relaxed each glass's atoms and volume at 0 K. Springs kept the hot anions from pairing. So fast a quench leaves more disorder than a real glass has, and the composition may really crystallise or unmix. VASP then calculated the cells in r²SCAN+rVV10 at one k-point, without spin. A cell counts as relaxed if no force is over 0.15 eV/Å. A learned potential proposes how the ions follow a strain or a field, and directions in which it slides are pinned. That can leave one cell's modulus a fifth too high. The moduli are Voigt's averages, an upper bound. Neighbours are counted within 1.32 times the cation's usual distance to its three nearest anions, and their means are over the cations. The mean bond length averages each kind of bond's median. The formation energy is from the elements' crystals and molecules, whose runs had their own cutoff and k-meshes, with no correction. The electrons' responses are plain r²SCAN's. The spectrum is of independent electrons on a finer mesh, with the empty bands raised by HSE06's shift. Tauc's line is fitted where α is 30,000 to 200,000 per cm, and no gap is given where it ends well below the cells' lowest transitions. The index is at 633 nm, from ε∞ in a finite field, with that spectrum's dispersion.", "check_against_measurements": {"summary": "Against measurements on dense films and bulk glasses of oxides and oxynitrides, this method's mean error, and its root-mean-square error in a change, were: density 1% low and 5% (45 cases); Young's modulus 18% low and 21% (29 cases); index 1% high and 3% (34 cases); dielectric constant κ 3% low and 37% (76 cases); Tauc gap 13% low and 23% (31 cases, and 1 with no value). Over amorphous materials of all sorts, they were 1% high and 2% for 50 bond lengths, and 1% high and 13% for 53 coordination numbers. No formation energy or thermal conductivity was compared.", "properties": {"density": {"bar": "met", "least_change_taken_as_resolved": "12%"}, "Young's modulus": {"bar": "missed, with an error in a change of 21% (23% among films), against a bar of 11% and 64% for predicting no change", "least_change_taken_as_resolved": "26%"}, "refractive index": {"bar": "missed, with an error in a change of 4.1% among films, against a bar of 3.5% and 19% for predicting no change", "least_change_taken_as_resolved": "7%"}, "dielectric constant κ": {"bar": "missed, with an error in a change of 37% (45% among films), against a bar of 15% and 90% for predicting no change", "least_change_taken_as_resolved": "57%"}, "Tauc gap": {"bar": "missed, with an error in a change of 23%, against a bar of 9% and 39% for predicting no change", "least_change_taken_as_resolved": "26%"}, "mean bond length": {"bar": "missed, with an error in a change of 2.7% among films, against a bar of 2% and 22% for predicting no change", "least_change_taken_as_resolved": "4%"}, "mean coordination number": {"bar": "missed, with an error in a change of 13% (15% among films), against a bar of 10% and 69% for predicting no change", "least_change_taken_as_resolved": "17%"}}}, "density_g_per_cm3": {"mean": 8.519, "standard_error": 0.069, "cells": 6}, "youngs_modulus_gpa": {"mean": 175.379, "standard_error": 6.998, "cells": 6}, "refractive_index": {"mean": 2.336, "standard_error": 0.012, "cells": 4}, "static_dielectric_constant": {"mean": 20.026, "standard_error": 0.629, "cells": 4}, "tauc_gap_ev": {"mean": 3.336, "standard_error": 0.05, "cells": 4}, "mean_coordination": {"mean": 5.453, "standard_error": 0.053, "cells": 6}, "mean_bond_length_angstrom": {"mean": 2.074, "standard_error": 0.006, "cells": 6}, "formation_energy_ev_per_atom": {"mean": -2.582, "standard_error": 0.004, "cells": 6}, "reuss_lower_bound_on_youngs_modulus_gpa": 156.234, "neighbours": {"Al": {"N": {"number": 2.028, "median_distance_angstrom": 1.871}, "O": {"number": 2.31, "median_distance_angstrom": 1.816}}, "Hf": {"N": {"number": 3.305, "median_distance_angstrom": 2.152}, "O": {"number": 2.603, "median_distance_angstrom": 2.133}}, "N": {"Al": {"number": 0.804, "median_distance_angstrom": 1.871}, "Hf": {"number": 3.212, "median_distance_angstrom": 2.152}}, "O": {"Al": {"number": 0.882, "median_distance_angstrom": 1.816}, "Hf": {"number": 2.435, "median_distance_angstrom": 2.133}}}, "spectrum": {"note": "Near and below the gap it includes the defect states that so fast a quench leaves.", "photon_energy_ev": [2.3, 2.8, 3.3, 3.8, 4.3, 4.8, 5.3, 5.8, 6.3], "epsilon_2": [0.0, 0.0, 0.056, 0.35, 1.321, 2.492, 3.586, 4.517, 5.107]}, "notes_on_the_results": {"remarks": ["1 of the 6 melts showed Bragg peaks at first, and ended amorphous only when cooled again, faster.", "HSE06's highest filled and lowest empty levels at Γ, which may be a defect's, lie 3.32, 3.57, 3.31, 3.68 eV apart in the cells. It puts the six levels on each side of the gap 0.81 eV further apart, on average, than r²SCAN does.", "Tauc's line is fitted to the cells' mean r²SCAN spectrum of independent electrons, raised by that much, where α is 30,000 to 200,000 cm⁻¹. α first reaches 10,000 cm⁻¹ at 3.65 eV and 100,000 cm⁻¹ at 4.30 eV.", "The cells' own indices are 2.369, 2.319, 2.338, 2.316, and those cells' mean density is 8.430 g/cm³."]}, "run_times": ["melt and quench on the learned potential PET-MAD-S 1.6 (with VASP's single points, to correct its pressure), 6 runs (100 to 102 atoms): 6,987 to 9,511 s each on 4 vCPUs (AMD EPYC, Intel Xeon).", "r²SCAN+rVV10 relaxation in VASP, 6 runs (100 to 102 atoms): 401 to 915 s each on 16 vCPUs (AMD EPYC, Intel Xeon).", "r²SCAN response to a field in VASP, 4 runs (100 to 102 atoms): 836 to 1,969 s each on 16 vCPUs (AMD EPYC, Intel Xeon).", "r²SCAN+rVV10 force constants in VASP, 4 runs (100 to 102 atoms): 501 to 774 s each on 16 vCPUs (AMD EPYC, Intel Xeon).", "r²SCAN+rVV10 elastic constants in VASP, 6 runs (100 to 102 atoms): 813 to 1,361 s each on 16 vCPUs (AMD EPYC).", "HSE06 levels in VASP, 4 runs (100 to 102 atoms): 156 to 279 s each on 16 vCPUs (AMD EPYC).", "r²SCAN optical spectrum in VASP, 4 runs (100 to 102 atoms): 504 to 549 s each on 16 vCPUs (AMD EPYC)."]}